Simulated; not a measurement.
{"series": "Crystals of M3(hfac)6 (hfac is FC(F)(F)C(=O)C=C([O-])C(F)(F)F)", "what_changes": "the metal M, or the crystal's form", "about": "These values are gathered from the members' own records, and the series may have further members that aren't given here. A pair of members is compared in the methods that have both. The methods disagree on it if two put it in opposite orders, each by more than any stated margin, and it's otherwise too close to tell if one is within that margin. Signs are counted likewise. A percentage is null where the mean size is within the margin. Agreement between methods doesn't show that they're right.", "quantities": [{"quantity": "the static energy of sublimation, in kJ/mol", "methods_and_checks": ["Plane-wave PAW DFT in VASP 6.6.1, at 520 eV, without spin–orbit coupling. rev-vdW-DF2 relaxed the crystal, with its cell and in its starting symmetry unless a mode at Γ proved clearly unstable, and the free molecule. r²SCAN-D4, r²SCAN+rVV10 and, in all but the dearest crystals, PBE0-D4 are single points on those structures. The compound is taken to stay this crystal and to evaporate whole: melting, other crystal forms, the loss of a ligand and decomposition weren't calculated, so a value doesn't show that it can be sublimed. In a check against measurements, rev-vdW-DF2 met our marks for enthalpies and temperatures, but missed our mark for changes between like compounds. They're mostly halides, carbonyls, cyclopentadienyls and β-diketonates, with no amide or alkoxide. Some vibrations, single points and gases' shapes were redone after its first scores. On 69 measured crystals the enthalpy's mean error was 13% in rev-vdW-DF2, 13% in r²SCAN-D4, 19% in r²SCAN+rVV10 and 11% in PBE0-D4, with biases of +8%, +3%, +17% and +3%. Part of that is the measurements', as two of one compound differ by 13% on average, in the 39 that have several. In rev-vdW-DF2 the change between 92 like pairs was off by 14 kJ/mol (81% of its mean size), with the right sign in 40 of the 53 changes of 10 kJ/mol or more. On 29, the kelvins at which a measured pressure is reached were off by 8%, 12%, 8% and 12%, in that order of methods, and the pressures by a mean 1.0, 1.6, 1.0 and 1.7 powers of ten. For the 16 metal-organics, hypothetical packings included, log10 of the calculated pressure over the measured one averaged +1.2, +1.9, +0.1 and +2.4, and 9 M(acac)3's entropies of sublimation were 12 to 20% too high, which r²SCAN+rVV10's high enthalpies offset. Hypothetical packings were off by 24% in 25 enthalpies and 15% in 6 temperatures, in rev-vdW-DF2. The worst temperature, ZrBr4's, was off by -44%."], "members": [{"member": "Ni3(hfac)6 in P2_1/c, COD 4306499", "note": "The crystal wasn't fully relaxed, and has a force of 0.02 eV/Å.", "rev-vdW-DF2": 164.7, "r²SCAN-D4": 164.6, "r²SCAN+rVV10": 212.2}, {"member": "Ni3(hfac)6 in P2_1/c, COD 4306500", "rev-vdW-DF2": 174.0, "r²SCAN-D4": 175.9, "r²SCAN+rVV10": 226.9}, {"member": "Co3(hfac)6 in P2_1/c, COD 4306498", "note": "The crystal wasn't fully relaxed, and has a force of 0.02 eV/Å.", "rev-vdW-DF2": 171.4, "r²SCAN-D4": 173.9, "r²SCAN+rVV10": 226.5}], "agreement": {"margin": 2.0, "all methods": {"on_each_member's_sign": {"agree": 3, "disagree": 0}, "on_each_pair's_order": {"agree": 2, "disagree": 0, "too_close_to_tell": 1}}, "r²SCAN-D4 against rev-vdW-DF2": {"on_each_member's_sign": {"agree": 3, "disagree": 0}, "on_each_pair's_order": {"agree": 2, "disagree": 0, "too_close_to_tell": 1}, "mean_difference": 1.43, "mean_absolute_difference_as_percent_of_the_mean_size": 0.9, "mean_absolute_difference_in_changes_between_members_as_percent_of_their_mean_size": 28.0}, "r²SCAN+rVV10 against rev-vdW-DF2": {"on_each_member's_sign": {"agree": 3, "disagree": 0}, "on_each_pair's_order": {"agree": 2, "disagree": 0, "too_close_to_tell": 1}, "mean_difference": 51.8, "mean_absolute_difference_as_percent_of_the_mean_size": 30.5, "mean_absolute_difference_in_changes_between_members_as_percent_of_their_mean_size": 81.7}}}]}